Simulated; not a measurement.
{"material": "amorphous SiO₂/largely crystalline HfO₂ with an oxide layer of 50% Nb and 50% Y", "family": "dipole layers between amorphous silica and largely crystalline hafnia", "design": {"dopant": "Nb", "codopant": "Y", "share": 50}, "added_cations_1e14_per_cm2": {"Nb": 3.63, "Y": 3.63}, "method": "Learned potentials made this structure. NEP89 quenched the two films, and PET-MAD relaxed them, and then, with every mass set to 25 u, melted the middle of the stack at 5000 K, held it at 3200 K for 4.5 ps, cooled it to 1400 K in 9 ps and then to 100 K, and relaxed it. r²SCAN at 500 eV (PAW, Γ point, dipole correction) then relaxed it for up to 12 steps, towards 0.12 eV/Å. Atoms tagged 0 stayed where the potentials put them, and those tagged 2 moved as one body. The undoped stacks' and crystalline oxides' values were calculated beforehand in the DFT code, with the same PAW files. A threshold shift is the vacuum step of a blank, which is the same stack with a layer of HfO₂, less this stack's.", "check_against_measurements": "This method missed its check: for six elements, differences between mean shifts were 0.32 V off, where 0.25 was allowed and predicting no change gives 0.44. That supports a large change's direction, and not its size. The other quantities are unchecked. No measured shift was compared for Nb. Measured with Y alone, in other stacks: −0.14 V for 0.1 nm of its oxide, and −0.22 V for 0.7 nm (Zheng et al., IEEE Transactions on Electron Devices, 2022).", "limits": "There is no silicon channel, gate metal or fixed charge, and the layer was put at the interface by hand. The potentials have no explicit long-range electrostatics. PET-MAD's energies favour large dipoles more than r²SCAN's do, so it probably exaggerates differences between layers. The slab's free faces can set its gap. The melt's height is fixed by an assumed volume for each oxide, which the added thickness mostly repeats.", "note": "This is one small glass. Its step scatters from glass to glass by 0.6 to 1.2 V, depending on the layer, so only the mean of many is a prediction. A state's shares are as the DFT code divides it among the atoms, and another division would give other shares.", "zero_of_the_shifts": "The blank only adds HfO₂ to HfO₂, which should shift nothing, yet its vacuum step lies 0.26 ± 0.05 V from that of the stack with no layer, for an unknown cause. So the zero of these shifts is unsure by about that much, and those from the blank were mostly more negative than the measured ones. This layer's mean shift is negative from the blank and positive from the stack with no layer, so the calculation doesn't show which way it moves a threshold.", "threshold_shift_of_all_cells_V": {"mean": -0.158, "standard_error": 0.061, "cells": 126, "mean_from_the_stack_with_no_layer": 0.104}, "r2SCAN": {"vacuum_step_hafnia_less_silica_eV": -1.549, "slab_gap_eV": 3.345, "highest_filled_state_shares": {"O": 0.94, "Si": 0.0, "Hf": 0.06, "Nb": 0.0, "Y": 0.0}, "lowest_empty_state_shares": {"O": 0.31, "Si": 0.0, "Hf": 0.05, "Nb": 0.64, "Y": 0.0}, "threshold_shift_V": 0.319, "largest_force_left_eV_per_angstrom": 0.08, "dopants": {"Nb": {"effective_coordination_number": 4.14, "oxygen_bond_angstrom": 1.889, "share_of_its_oxygens_on_Si": 0.06, "share_of_its_oxygens_on_Hf": 0.67}, "Y": {"effective_coordination_number": 4.55, "oxygen_bond_angstrom": 2.257, "share_of_its_oxygens_on_Si": 0.5, "share_of_its_oxygens_on_Hf": 0.33}}, "Si_O_Si_bridges": 44, "oxygens_on_one_Si": 8, "O_O_bonds": 0}, "structure_from_the_learned_potentials": {"cell_angstrom": [10.5, 10.5, 30.0], "elements": "O Si O O Si Si O O O O O Si O Si O Si O O Si O O O O Si Si O Si O Si O Si O O O Si Si O O Si O O O Si O Si O Si Si Si O O O Si Si O O O Si O O O O O O O Si O O O O O O O O O Hf Hf O O O O O O O O Hf O O O O O O O Hf O O O O O O Hf Hf O O O O Hf O Hf Hf O O O Hf Hf O O O O Hf O O O Hf O Hf O O O Hf Hf Hf O Hf O Hf O Hf Hf Hf Hf O O Hf O O Nb O Nb O O O O O O O O Nb O O Y Y Y O O Nb Y O", "tags": "100000110010011000101101101111001010101110010001001100001110001000001010212211122222122112221212211112211111122111121221112122222222221111221111111111111111111111111111", "positions_angstrom": [[8.426, 9.366, 9.893], [5.124, 1.172, 6.486], [5.323, 3.706, 8.824], [8.865, 1.651, 6.189], [7.66, 2.62, 6.708], [10.136, 1.412, 7.159], [5.214, 3.455, 12.252], [3.396, 0.12, 10.962], [8.237, 4.099, 6.456], [4.528, 6.225, 8.83], [10.311, 7.671, 13.03], [8.641, 9.618, 8.316], [7.549, 8.554, 5.464], [2.914, 10.329, 12.527], [3.031, 4.766, 12.908], [0.167, 6.698, 8.85], [8.772, 8.165, 7.614], [3.753, 8.69, 9.291], [2.662, 9.885, 9.694], [9.89, 0.076, 8.038], [9.748, 3.847, 10.476], [3.656, 0.906, 13.484], [0.75, 8.021, 8.054], [9.652, 6.842, 11.82], [0.172, 0.108, 11.382], [2.434, 0.303, 8.35], [7.383, 8.505, 10.814], [8.136, 7.281, 11.501], [4.298, 4.804, 11.873], [3.607, 4.528, 10.403], [5.025, 7.752, 8.875], [9.002, 6.321, 5.646], [6.295, 1.844, 10.546], [10.246, 2.674, 8.188], [7.786, 10.446, 12.898], [6.013, 2.256, 9.021], [0.021, 3.046, 12.946], [3.163, 4.462, 7.427], [0.113, 2.647, 9.797], [5.042, 6.185, 12.176], [6.857, 9.47, 12.005], [3.552, 1.296, 6.106], [1.809, 5.321, 7.125], [1.341, 0.498, 12.492], [9.44, 5.14, 6.674], [1.423, 5.681, 8.678], [2.34, 0.419, 6.74], [9.432, 3.846, 12.075], [8.935, 7.883, 6.006], [7.305, 10.165, 7.592], [1.114, 9.641, 10.378], [7.872, 3.405, 12.189], [4.047, 4.688, 8.819], [1.264, 8.144, 6.505], [5.156, 1.198, 8.124], [0.493, 4.634, 6.404], [6.181, 7.976, 9.941], [6.529, 2.557, 11.988], [10.027, 1.259, 10.459], [9.471, 5.82, 8.152], [0.996, 1.225, 6.334], [10.416, 8.448, 5.601], [3.73, 6.011, 15.746], [2.024, 6.709, 6.258], [6.22, 2.295, 5.996], [6.49, 9.203, 6.543], [7.465, 2.416, 8.312], [5.609, 8.139, 7.399], [10.44, 6.95, 10.414], [2.268, 9.375, 6.218], [1.618, 2.712, 10.321], [5.518, 10.246, 5.809], [4.359, 5.073, 24.486], [9.466, 1.307, 16.228], [6.843, 10.322, 22.718], [8.318, 3.322, 24.105], [9.452, 6.754, 20.338], [5.558, 8.556, 20.879], [3.061, 8.345, 20.3], [1.593, 3.319, 22.719], [4.361, 8.571, 24.482], [6.84, 3.323, 22.722], [9.566, 3.331, 22.518], [4.361, 1.572, 24.482], [4.836, 3.178, 18.459], [5.728, 5.073, 23.012], [4.318, 10.324, 22.525], [2.489, 8.566, 17.415], [0.59, 6.806, 18.968], [1.593, 6.819, 22.721], [1.919, 1.567, 24.532], [9.613, 1.574, 24.471], [7.64, 0.197, 19.63], [0.48, 5.07, 23.004], [0.061, 10.248, 18.801], [7.173, 8.574, 24.533], [1.918, 5.067, 24.534], [10.387, 1.579, 20.752], [2.443, 0.206, 19.63], [5.146, 1.586, 20.728], [1.672, 5.01, 19.237], [0.483, 8.568, 23.002], [4.315, 6.824, 22.527], [5.511, 5.075, 20.837], [5.849, 5.221, 16.988], [6.364, 1.212, 16.684], [6.325, 1.578, 18.608], [8.051, 6.662, 15.505], [6.908, 8.765, 19.114], [0.483, 1.568, 23.001], [7.174, 1.571, 24.532], [5.292, 10.207, 18.779], [7.773, 9.369, 17.364], [9.378, 10.211, 20.457], [4.281, 3.495, 20.429], [1.919, 8.57, 24.533], [9.325, 10.35, 12.37], [6.842, 6.822, 22.723], [1.596, 10.32, 22.716], [9.206, 3.518, 20.373], [4.209, 2.964, 15.659], [8.287, 8.439, 20.562], [9.612, 5.075, 24.478], [4.094, 7.568, 17.002], [9.613, 8.571, 24.473], [8.319, 6.82, 24.106], [4.313, 3.328, 22.527], [9.566, 6.823, 22.517], [7.171, 5.072, 24.536], [3.064, 3.318, 24.111], [8.319, 10.321, 24.103], [5.73, 1.572, 23.011], [9.569, 10.323, 22.517], [3.066, 10.318, 24.109], [0.272, 8.618, 20.88], [9.912, 6.996, 14.882], [2.173, 4.208, 17.308], [4.368, 6.714, 20.279], [3.065, 6.818, 24.111], [5.731, 8.573, 23.01], [4.21, 10.134, 20.425], [7.719, 2.751, 19.384], [0.295, 5.061, 20.863], [1.475, 8.712, 19.088], [4.729, 8.708, 15.448], [8.64, 4.328, 17.06], [1.207, 1.593, 19.037], [8.148, 6.951, 18.521], [8.812, 10.134, 16.069], [9.515, 5.398, 12.547], [0.3, 5.44, 15.492], [2.993, 8.8, 12.944], [1.41, 1.684, 17.286], [10.108, 8.804, 15.779], [3.392, 6.08, 18.515], [5.432, 7.49, 18.541], [8.276, 5.216, 20.515], [7.606, 5.78, 17.115], [0.083, 3.445, 18.796], [3.001, 5.167, 20.736], [5.262, 0.405, 15.056], [2.095, 2.786, 12.396], [3.848, 7.023, 13.733], [2.413, 2.906, 19.792], [6.791, 1.292, 13.035], [4.03, 4.258, 16.825], [0.096, 3.446, 16.489], [7.664, 10.021, 14.476]]}, "structure_after_r2SCAN": {"cell_angstrom": [10.5, 10.5, 30.0], "elements": "O Si O O Si Si O O O O O Si O Si O Si O O Si O O O O Si Si O Si O Si O Si O O O Si Si O O Si O O O Si O Si O Si Si Si O O O Si Si O O O Si O O O O O O O Si O O O O O O O O O Hf Hf O O O O O O O O Hf O O O O O O O Hf O O O O O O Hf Hf O O O O Hf O Hf Hf O O O Hf Hf O O O O Hf O O O Hf O Hf O O O Hf Hf Hf O Hf O Hf O Hf Hf Hf Hf O O Hf O O Nb O Nb O O O O O O O O Nb O O Y Y Y O O Nb Y O", "tags": "100000110010011000101101101111001010101110010001001100001110001000001010212211122222122112221212211112211111122111121221112122222222221111221111111111111111111111111111", "positions_angstrom": [[8.441, 9.378, 9.892], [5.124, 1.172, 6.486], [5.323, 3.706, 8.824], [8.865, 1.651, 6.189], [7.66, 2.62, 6.708], [10.136, 1.412, 7.159], [5.349, 3.566, 12.208], [3.412, 0.186, 10.896], [8.237, 4.099, 6.456], [4.528, 6.225, 8.83], [10.356, 7.824, 12.898], [8.641, 9.618, 8.316], [7.549, 8.554, 5.464], [2.902, 10.437, 12.449], [3.14, 4.822, 12.862], [0.167, 6.698, 8.85], [8.772, 8.165, 7.614], [3.753, 8.69, 9.291], [2.67, 9.891, 9.679], [9.89, 0.076, 8.038], [9.886, 3.913, 10.497], [3.656, 1.048, 13.352], [0.75, 8.021, 8.054], [9.645, 6.912, 11.791], [0.188, 0.152, 11.339], [2.434, 0.303, 8.35], [7.378, 8.539, 10.8], [8.117, 7.32, 11.506], [4.377, 4.86, 11.811], [3.604, 4.499, 10.395], [5.025, 7.752, 8.875], [9.002, 6.321, 5.646], [6.337, 1.868, 10.542], [10.246, 2.674, 8.188], [7.815, 10.492, 12.839], [6.013, 2.256, 9.021], [0.142, 3.212, 13.028], [3.163, 4.462, 7.427], [0.16, 2.672, 9.78], [5.105, 6.265, 11.965], [6.851, 9.528, 11.969], [3.552, 1.296, 6.106], [1.809, 5.321, 7.125], [1.34, 0.593, 12.438], [9.44, 5.14, 6.674], [1.423, 5.681, 8.678], [2.34, 0.419, 6.74], [9.538, 3.929, 12.087], [8.935, 7.883, 6.006], [7.305, 10.165, 7.592], [1.124, 9.665, 10.364], [8.001, 3.4, 12.16], [4.047, 4.688, 8.819], [1.264, 8.144, 6.505], [5.156, 1.198, 8.124], [0.493, 4.634, 6.404], [6.187, 8.004, 9.922], [6.62, 2.618, 11.954], [10.028, 1.314, 10.445], [9.471, 5.82, 8.152], [0.996, 1.225, 6.334], [10.416, 8.448, 5.601], [3.718, 6.185, 15.441], [2.024, 6.709, 6.258], [6.22, 2.295, 5.996], [6.49, 9.203, 6.543], [7.465, 2.416, 8.312], [5.609, 8.139, 7.399], [10.423, 6.985, 10.389], [2.268, 9.375, 6.218], [1.675, 2.685, 10.265], [5.518, 10.246, 5.809], [4.327, 5.258, 24.097], [9.461, 1.602, 15.933], [6.812, 10.507, 22.33], [8.286, 3.508, 23.717], [9.437, 6.932, 19.947], [5.514, 8.746, 20.519], [3.029, 8.532, 19.886], [1.562, 3.504, 22.331], [4.329, 8.756, 24.094], [6.809, 3.508, 22.334], [9.534, 3.516, 22.129], [4.33, 1.757, 24.094], [4.858, 3.375, 18.109], [5.697, 5.258, 22.624], [4.287, 10.509, 22.137], [2.515, 8.765, 17.042], [0.58, 7.002, 18.568], [1.562, 7.004, 22.333], [1.887, 1.752, 24.144], [9.582, 1.76, 24.083], [7.564, 0.38, 19.401], [0.448, 5.255, 22.616], [0.003, 10.461, 18.369], [7.141, 8.759, 24.145], [1.886, 5.252, 24.146], [10.379, 1.76, 20.367], [2.402, 0.391, 19.231], [5.11, 1.768, 20.345], [1.658, 5.198, 18.819], [0.451, 8.753, 22.614], [4.283, 7.01, 22.139], [5.478, 5.26, 20.457], [5.853, 5.451, 16.6], [6.434, 1.41, 16.416], [6.324, 1.763, 18.324], [8.152, 6.92, 15.227], [6.885, 8.934, 18.814], [0.452, 1.754, 22.613], [7.142, 1.756, 24.144], [5.257, 10.366, 18.404], [7.861, 9.598, 17.176], [9.359, 10.405, 20.079], [4.236, 3.685, 20.055], [1.887, 8.756, 24.145], [9.341, 10.386, 12.308], [6.811, 7.007, 22.335], [1.564, 10.505, 22.328], [9.236, 3.703, 19.985], [4.277, 3.108, 15.317], [8.284, 8.618, 20.225], [9.58, 5.26, 24.09], [4.108, 7.714, 16.702], [9.582, 8.756, 24.085], [8.288, 7.006, 23.718], [4.282, 3.513, 22.139], [9.534, 7.008, 22.129], [7.14, 5.257, 24.147], [3.032, 3.503, 23.723], [8.288, 10.506, 23.715], [5.699, 1.757, 22.623], [9.537, 10.508, 22.129], [3.034, 10.504, 23.72], [0.262, 8.826, 20.478], [10.05, 7.29, 14.784], [2.221, 4.346, 16.939], [4.334, 6.896, 19.922], [3.034, 7.003, 23.723], [5.7, 8.758, 22.622], [4.161, 10.317, 20.036], [7.759, 2.912, 19.016], [0.29, 5.242, 20.461], [1.446, 8.912, 18.673], [4.835, 8.812, 15.157], [8.657, 4.515, 16.681], [1.182, 1.787, 18.613], [8.146, 7.121, 18.184], [8.942, 10.377, 15.93], [9.534, 5.486, 12.532], [0.4, 5.713, 15.35], [2.954, 8.914, 12.858], [1.442, 1.861, 16.872], [10.28, 9.097, 15.658], [3.381, 6.256, 18.15], [5.443, 7.635, 18.229], [8.278, 5.383, 20.147], [7.627, 5.962, 16.76], [0.087, 3.617, 18.377], [2.963, 5.345, 20.349], [5.296, 0.555, 14.873], [2.209, 2.874, 12.329], [4.001, 7.21, 13.524], [2.398, 3.08, 19.401], [6.828, 1.344, 12.998], [4.068, 4.409, 16.469], [0.119, 3.631, 16.028], [7.759, 10.066, 14.4]]}, "run_times": ["melt and quench of 2 cells with the learned potential PET-MAD, 64 runs (168 atoms): 2,430 to 6,181 s each on 4 vCPUs (AMD EPYC, Intel Xeon).", "r²SCAN relaxation, 128 runs (168 atoms): 105 to 1,023 s each on 16 vCPUs (AMD EPYC, Intel Xeon).", "HSE06 single point, 4 runs (168 atoms): 433 to 1,474 s each on 16 vCPUs (AMD EPYC, Intel Xeon)."]}